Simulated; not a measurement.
{"property": "capture of carriers at a defect's level", "host": "β-Si₃N₄", "formula": "Si3N4", "space_group": "P6_3/m", "defect": "P on a site of Si", "symbol": "P_Si", "level": "(-1/-2)", "series": ["Capture at the levels of P_Si in β-Si₃N₄", "Capture at the (-1/-2) level of P_Si in β-Si₃N₄, alone and with a neighbouring defect", "Capture at the (-1/-2) level of defects on a site of Si in β-Si₃N₄", "Capture at the (-1/-2) level of P on a cation's site, in several hosts"], "method": "Every value is calculated by DFT, and not measured, in our plane-wave PAW DFT code. Each is under its method's name: the screened hybrid HSE06; DD-r²SCAN, which is r²SCAN with a share of 1/ε∞ = 0.248 of unscreened exact exchange; the middle-range hybrid HISS; or plain r²SCAN, whose gap is too narrow. The cell has 168 sites, on r²SCAN's lattice, with one mean-value k-point and smooth cutoffs centred on 480 eV (HSE06 and HISS) and 510 eV (DD-r²SCAN and r²SCAN). Each charge's start came from a search of many sites, shapes and spins in r²SCAN and HSE06, on an earlier build. HSE06 relaxed those starts. To find two states that a downhill path joins, one charge's structure is then given the other charge and relaxed. Each method relaxed both states at those spins, and followed each along the line through the minima, with closed shells kept unpolarised. Lower electronic states were searched for at both minima's structures, and not at the other points. The points take a looser SCF tolerance than the default, which moved a test's energy by under 0.2 meV. Where the carrier leaves its orbital on the defect, the difference of the two curves is extended as a straight line. Levels have Kumagai and Oba's correction (Phys. Rev. B 89, 195205), and count from that method's own band edges. The ions beyond the cell are added, as a second vibration that a point charge displaces, to the relaxation energies, Huang–Rhys factors, light, barriers and cross-sections. Cross-sections follow Alkauskas, Yan and Van de Walle (Phys. Rev. B 90, 075202), on each method's anharmonic curves. All take HSE06's electron–phonon coupling with the bands within 26 meV of the edge, uncorrected for the cell's charge, and a point charge's Sommerfeld factor at HSE06's harmonic mean mass. That analysis is by our own code. There is no spin–orbit coupling, dispersion term, vibrational entropy or narrowing of the gap by vibrations.", "lab_check": {"result": "This kind missed most of the marks that were set before it was compared with measurements. Only its levels passed. The figures are HSE06's, mostly for Si, Ge and GaN, and no gate oxide or silicon nitride was checked.", "levels": "Passed in HSE06 and DD-r²SCAN, and missed in the other two. 55 of 57 were found, and missed by 0.13 eV on average (10% of the gap), and by up to 0.67. DD-r²SCAN's missed by 0.13, HISS's by 0.18 and r²SCAN's by 0.28. Differences within a host missed by 0.14 eV, which is 90% of their mean size, though those over 0.2 eV had the right sign in 93% of pairs. The only three in oxides (Ga₂O₃ and ZnO) were all about 0.4 eV too shallow (34 to 71% of their depth). HSE06's gaps of GaN and AlN are 8% too narrow, and the other hybrids' 5 to 16% too wide. Oxides' gaps may be further off.", "relaxation_energies": "Missed. 20 were too large by 0.17 eV on average (53% of the measured mean), as an offset and not a factor, and the other hybrids' were larger still. In GaN about 0.07 eV of that comes from how the measured ones are defined. Changes within a host were good to 28%, and those over 0.1 eV had the right sign in 96% of pairs. Ten phonon energies were 37% too low, largely as they leave out the ions beyond the cell.", "light": "Missed. All 16 energies were too low, by 0.45 eV on average (17%; DD-r²SCAN's missed by 12% and HISS's by 11%) and by up to 1.3 in ZnO, though changes over 0.2 eV within a host all had the right sign. Ten widths in GaN were within 11% on average, but their order was unreliable.", "cross_sections": "Missed badly. 30 of 44 got a value. The 16 that release under three times their relaxation energy were off by a median factor of 10, and by up to 10⁵. The other 14 were off by a median factor of about 6,000, and by up to 10¹⁰ or more, nearly all too low, as were all 7 at attractive centres.", "barriers": "Missed. The cross-sections' own had a value for only 11, which missed by 0.02 eV on average, or as much as their size. Of the 16 classical barriers on the curves, 8 were under 0.1 eV, and the rest were 0.12 to 2.3 eV. So a high barrier or a small cross-section here doesn't show that the real capture is slow."}, "known_error": "A random sample, of 69 levels of 25 defects, was repeated in HSE06 in a cell about twice as large, at one k-point. In gaps over 2 eV the levels moved by 0.3% of the gap on average, the relaxation energies by 1.5% of their mean and the barriers by 5% of theirs. In narrower gaps those were 1.3%, 7% and 27%, the last mostly in a few cases. Cross-sections typically moved under twofold, but at worst by over 10⁵ (in Ge). By the later, fuller set of those repeats, about one in nine distances between the minima, and one in seven Huang–Rhys factors, moved by 10% or more. Searching 26 crossings in all coordinates changed their barriers by about 20% of their mean, and lowered 5 by over 0.1 eV. In a small cell, VASP's HSE06 repeated 172 sums of the two relaxation energies to 0.3% of their mean in the wider gaps, and to 0.5% in the narrower. In one more it ended in another electronic state, and was 55% higher. A barrier that rests on an extended curve is rough. Searching 61 defects again, with three times the random moves, found a lower state at 7 of their 183 stable charges (4%).", "definitions": "Q is the mass-weighted distance along the straight line from the higher charge's minimum (x = 0) to the lower's (x = 1). A charge's relaxation energy is its energy at the other's structure above its own minimum. Its phonon energy is from the cell's curvature along Q about that minimum, and its Huang–Rhys factor counts the phonons in its relaxation. A barrier on the curves is the least classical energy at which the two states meet, with the carrier at its band's edge. Tunnelling or a crossing off the line can make a real activation energy far lower, and a repulsive centre's field adds to it. Marcus's is (released − λ)²/4λ, for the mean relaxation energy λ, where the two are within twofold. A capture is inverted if it releases more than the final charge's relaxation energy. Light's energies are vertical ones, between the level and that band's edge. They're given where they lie in the gap and both charges keep the carrier on the defect, and don't show that it glows. A width is at half height, for a Gaussian. It takes one vibration along the line for all those in the cell, and so is narrower than they would give wherever soft and stiff ones both take part. A cross-section is for direct capture by many phonons alone, into one final structure, and is the coefficient over √(3kT/m), with the density-of-states mass. It leaves out capture through excited or hydrogen-like states, other vibrations, Auger capture and light, so a real one can be far larger. The carrier is taken to be in its band, though many oxides trap holes by themselves. A host's atom between the sites, with an empty site beside it, has sometimes just swung aside by about 1 Å, with its bonds whole. A small v is a vacancy.", "notes_with_values_in_HSE06_unless_they_name_another_method": ["Some of these results are doubtful; see the notes after them."], "band_gap_eV": {"HSE06": 5.77, "DD-r²SCAN": 6.95, "HISS": 6.62, "r²SCAN": 4.99}, "level_above_valence_band_eV": {"HSE06": 5.27, "DD-r²SCAN": 5.77, "HISS": 5.85, "r²SCAN": 4.53}, "distance_between_the_minima_u½Å": {"HSE06": 2.81, "DD-r²SCAN": 2.93, "HISS": 3.0, "r²SCAN": 2.77}, "longest_move_of_an_atom_Å": {"HSE06": 0.42, "DD-r²SCAN": 0.44, "HISS": 0.44, "r²SCAN": 0.42}, "part_of_each_relaxation_energy_from_ions_beyond_the_cell_eV": 0.21, "states": [{"charge": -1, "net_spin_μB": 0, "structure_in_HSE06": "One P lies between the sites, with 3 N at 1.72 to 1.76 Å. A 4-fold site of Si is empty, 1.40 Å from the P.", "relaxation_energy_eV": {"HSE06": 2.1, "DD-r²SCAN": 2.22, "HISS": 2.36, "r²SCAN": 1.97}, "phonon_energy_meV": {"HSE06": 69, "DD-r²SCAN": 70, "HISS": 72, "r²SCAN": 67}, "Huang_Rhys_factor": {"HSE06": 29.0, "DD-r²SCAN": 30.0, "HISS": 31.0, "r²SCAN": 28.0}}, {"charge": -2, "net_spin_μB": 1, "structure_in_HSE06": "One P lies between the sites, with 2 N at 1.73 to 1.75 Å. A 4-fold site of Si is empty, 1.66 Å from the P.", "relaxation_is_a_rough_one_from_an_extended_curve_in": "HSE06, DD-r²SCAN, HISS and r²SCAN", "relaxation_energy_eV": {"HSE06": 1.54, "DD-r²SCAN": 1.79, "HISS": 1.83, "r²SCAN": 1.52}, "phonon_energy_meV": {"HSE06": 37, "DD-r²SCAN": 38, "HISS": 38, "r²SCAN": 38}, "Huang_Rhys_factor": {"HSE06": 38.0, "DD-r²SCAN": 44.0, "HISS": 45.0, "r²SCAN": 37.0}}], "electron_capture": {"reaction": "P_Si(-1) + e⁻ → P_Si(-2)", "centre": "repulsive", "energy_released_eV": {"HSE06": 0.5, "DD-r²SCAN": 1.18, "HISS": 0.77, "r²SCAN": 0.46}, "barrier_rests_on_an_extended_curve_in": "DD-r²SCAN and HISS", "barrier_on_the_curves_eV": {"DD-r²SCAN": 0.09}, "Marcus's_barrier_eV": {"HSE06": 0.24, "DD-r²SCAN": 0.09, "HISS": 0.21, "r²SCAN": 0.24}, "absorbed_light_that_frees_the_carrier_eV": {"HSE06": 2.6, "DD-r²SCAN": 3.4, "HISS": 3.14, "r²SCAN": 2.43}, "direct_multiphonon_cross_section_at_300_K_cm²": {"HSE06": 2.1e-21, "DD-r²SCAN": 1.8e-18, "HISS": 8.2e-21, "r²SCAN": 1.6e-21}, "its_range_among_the_hybrids_in_decades": 2.9, "in_HSE06": {"coupling_eV_per_u½Å": 0.028, "coupling_taken_at": "P_Si(-2)", "Sommerfeld_factor_at_300_K": 0.0019, "coefficient_at_300_K_cm³_per_s": 2.9e-14, "cross_section_cm²": {"150 K": 9.2e-24, "450 K": 4.6e-20}, "its_activation_energy_near_300_K_eV": 0.21}}, "hole_capture": {"reaction": "P_Si(-2) + h⁺ → P_Si(-1)", "centre": "attractive", "energy_released_eV": {"HSE06": 5.27, "DD-r²SCAN": 5.77, "HISS": 5.85, "r²SCAN": 4.53}, "barrier_rests_on_an_extended_curve_in": "HSE06 and DD-r²SCAN", "barrier_on_the_curves_eV": {"HSE06": "over 2.5", "DD-r²SCAN": "over 2.5", "HISS": "over 2.5"}, "Marcus's_barrier_eV": {"HSE06": 1.63, "DD-r²SCAN": 1.76, "HISS": 1.69, "r²SCAN": 1.11}, "emitted_light_eV": {"HSE06": 3.16, "DD-r²SCAN": 3.55, "HISS": 3.49, "r²SCAN": 2.56}, "its_width_at_0_K_eV": {"HSE06": 0.66, "DD-r²SCAN": 0.67, "HISS": 0.67, "r²SCAN": 0.64}, "doubts_on_the_cross_section": "An attractive centre often captures much faster through its hydrogen-like states.", "direct_multiphonon_cross_section_at_300_K_cm²": {"HSE06": "under 1e-24", "DD-r²SCAN": "under 1e-24", "HISS": "under 1e-24", "r²SCAN": 3e-24}, "in_HSE06": {"coupling_eV_per_u½Å": 0.054, "coupling_taken_at": "P_Si(-2)", "Sommerfeld_factor_at_300_K": 41.0}}, "agreement_between_methods": {"the_level_lies": {"in the gap's upper half": "HSE06, DD-r²SCAN, HISS and r²SCAN"}, "the_lower_barrier_on_the_curves_is": {"the electron's": "HSE06, DD-r²SCAN, HISS and r²SCAN"}, "the_electron's_capture_is": {"not inverted": "HSE06, DD-r²SCAN, HISS and r²SCAN"}, "the_hole's_capture_is": {"inverted": "HSE06, DD-r²SCAN, HISS and r²SCAN"}, "range_of_λ_among_the_hybrids_as_percent_of_its_mean": 14}, "atoms_in_HSE06": {"orbital_that_takes_the_carrier": "By Löwdin's projections at x = 0.5 and one k-point, which can make like atoms differ, it has 52% on P1 (mostly p) and 15% on N3 (mostly p), and 3% on the half of the atoms that is furthest from the defect.", "bonds_and_near_distances_that_change_most_Å_from_-1_to_-2": ["N3–P1 1.765 → 2.454", "Si3–N3 1.744 → 1.639", "N3–Si1 1.743 → 1.640", "N5–Si1 1.743 → 1.778", "Si5–N8 1.745 → 1.712", "Si3–N7 1.739 → 1.769"], "columns": "atom | place at x = 0, in Å from the defect's middle | move to x = 1, in Å | moments at x = 0 and 1, in μB | Bader charges likewise", "nearest_atoms": ["P1 | -0.62 0.33 0.00 | -0.27 -0.03 0.32 | 0.00 0.50 | 2.06 1.34", "N1 | -0.81 -1.38 0.00 | -0.04 -0.02 0.04 | 0.00 0.06 | -2.30 -2.33", "N2 | 0.39 0.68 1.40 | 0.01 0.01 0.06 | 0.00 0.06 | -2.27 -2.27", "N3 | 0.39 0.68 -1.40 | 0.24 0.06 -0.16 | 0.00 0.09 | -2.27 -2.23", "N4 | 2.08 -1.42 0.00 | 0.01 -0.02 0.01 | 0.00 0.00 | -2.31 -2.30", "N5 | -0.37 2.94 0.00 | 0.01 -0.01 -0.01 | 0.00 0.01 | -2.37 -2.38", "Si1 | 0.42 2.42 -1.47 | 0.03 -0.06 -0.02 | 0.00 0.02 | 3.18 3.18", "Si2 | 0.59 -0.33 2.81 | -0.01 0.00 0.03 | 0.00 0.02 | 3.18 3.18", "Si3 | 0.59 -0.33 -2.81 | 0.04 0.04 -0.03 | 0.00 0.02 | 3.18 3.18", "Si4 | -1.61 -1.90 1.46 | -0.02 0.00 0.02 | 0.00 0.06 | 3.19 3.18", "N6 | -3.19 -1.16 1.46 | -0.06 -0.08 0.02 | 0.00 0.03 | -2.39 -2.40", "N7 | -0.79 -1.37 -2.89 | 0.02 0.02 -0.01 | 0.00 0.00 | -2.39 -2.39", "N8 | 0.57 0.62 -4.31 | 0.01 0.00 -0.07 | 0.00 0.00 | -2.38 -2.40", "Si5 | 0.62 -0.32 -5.77 | 0.00 -0.01 -0.04 | 0.00 0.00 | 3.18 3.19"]}, "curves_in_HSE06": {"columns": "x | Q in u½Å | the cell's energy in eV above its own minimum, of P_Si(-1) | of P_Si(-2). Brackets mark a point that the curve leaves out, as one charge's electrons are changing their state there or before it, and a dash one that wasn't obtained.", "points": ["-0.55 | -1.56 | 2.671 | (3.928)", "-0.44 | -1.25 | 1.457 | (2.699)", "-0.32 | -0.90 | 0.636 | (1.853)", "-0.22 | -0.62 | 0.266 | (1.457)", "0.00 | 0.00 | 0.000 | (1.116)", "0.25 | 0.70 | 0.205 | 0.735", "0.50 | 1.41 | 0.662 | 0.338", "0.75 | 2.11 | 1.242 | 0.084", "1.00 | 2.81 | 1.894 | 0.000", "1.32 | 3.72 | 2.803 | 0.130", "1.70 | 4.77 | 3.940 | 0.583", "2.09 | 5.89 | 5.242 | 1.388", "2.52 | 7.08 | (6.763) | 2.587"]}, "host_crystal": {"primitive_cell_Å": ["0.0000 0.0000 -2.9061", "3.8027 -6.5865 0.0000", "-7.6055 0.0000 0.0000"], "supercell_matrix": [[0, 2, 1], [0, 1, -1], [-4, -1, 0]], "nearest_image_Å": 13.2, "means_over_directions_in_r²SCAN": {"optical_permittivity": 4.02, "static_permittivity": 7.75, "mean_longitudinal_optical_phonon_meV": 130}, "masses_of_one_band_and_valley_in_HSE06": {"electron": {"density_of_states": 0.71, "harmonic_mean": 0.47}, "hole": {"density_of_states": 1.0, "harmonic_mean": 0.96}}}, "notes_on_the_results": {"notes_with_values_in_HSE06_unless_they_name_another_method": ["In P_Si(-1), P has left its site.", "In P_Si(-2), P has left its site.", "P_Si(-2) is never the lowest charge (a negative U), by at least 0.29 eV: -1 and -3 are equal at 4.97 eV from the valence band's edge."]}, "run_times": ["HSE06 relaxation and search for lower electronic states in our DFT code, 3 runs (168 atoms): 16 to 19 s each on one H100.", "HSE06 in our DFT code: both charges' relaxations, the points of both curves, and the searches for lower electronic states (168 atoms): 129 s on one H100.", "HSE06 relaxation of the perfect supercell, and band edges in the primitive cell, in our DFT code (168 atoms): 27 s on one H200.", "HSE06 electron–phonon couplings with the band edges in our DFT code (168 atoms): 104 s on one H100.", "DD-r²SCAN in our DFT code: both charges' relaxations, the points of both curves, and the searches for lower electronic states (168 atoms): 201 s on one H100.", "DD-r²SCAN relaxation of the perfect supercell, and band edges in the primitive cell, in our DFT code (168 atoms): 17 s on one H200.", "HISS in our DFT code: both charges' relaxations, the points of both curves, and the searches for lower electronic states (168 atoms): 173 s on one H100.", "HISS relaxation of the perfect supercell, and band edges in the primitive cell, in our DFT code (168 atoms): 37 s on one H200.", "r²SCAN in our DFT code: both charges' relaxations, the points of both curves, and the searches for lower electronic states (168 atoms): 542 s on 32 vCPUs (AMD EPYC 9755).", "r²SCAN relaxation of the perfect supercell, and band edges in the primitive cell, in our DFT code (168 atoms): 12 s on 32 vCPUs (AMD EPYC)."]}